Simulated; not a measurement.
{"step": "CH2C* → CH2* + C*", "face": "Al₃Ta(110)", "about": "Part of a network of reactions for the thermal atomic layer deposition of Al3Ta on itself. The slab was cut from the crystal at rev-vdW-DF2's lattice (a = 3.846, c = 8.550 Å), and is 8.1 Å thick, with its lowest 57% of atoms held and Al outermost. In rev-vdW-DF2 it had the lowest surface energy of 23 endings of 9 low-index faces that aren't polar, each in its smallest cell, at chemical potentials midway between those of the film's equilibria with its two neighbouring solids. In rev-vdW-DF2's tests of this slab with Cl, CO and an adatom, a finer k-mesh than the energies' moved an energy of adsorption by up to 0.01 eV (0.7%), a wider cell (where the site was the same) by 0.01 eV (0.6%), and more held layers by 0.04 eV (2.3%), where the percentages are of those energies' mean size.", "method": "Plane-wave PAW DFT in our DFT code. rev-vdW-DF2 made the structures and vibrations, from starts that learned potentials proposed, and r²SCAN+rVV10, optB88-vdW and RPBE are single points on those structures. optB88-vdW is close kin to rev-vdW-DF2, so their agreement shows little, and RPBE has no dispersion, so it binds large fragments too weakly. A star marks what is adsorbed. Each fragment is alone in its cell on a clean face, where a film that grows is crowded and rough. Energies are electronic, with no zero-point energy unless they say so. The slab is Al66Ta18, with its lowest 48 atoms held, in a cell of 1.40 nm² by 22.5 Å, with a dipole correction. Its k-mesh is 2×2 shifted for structures and 3×3 for energies, which are extrapolated from a Gaussian smearing of 0.2 eV. Each energy had a search for lower electronic states. rev-vdW-DF2's also tested for a magnet, and the other methods have spin only where it found one. Wavenumbers are with the slab held still, so by the reduced mass the stretch of a bond to one of its atoms is too low, by up to about half where that atom is much the lighter. Reactants and products are each at their lowest found, and apart, from runs that aren't among those timed here. Atoms count as bonded within 1.22 times the sum of their covalent radii plus 0.1 Å, and hollows of different stacking aren't told apart.", "search": "The learned potential PET-MAD began 18 scans and 40 guesses with the bonds half made, and refined the lowest, which it also tried at 24 other places. Another learned potential climbed from 32 copies of the lowest tops. DFT tried 2 of the lowest paths, and a lower one may exist. Moves between sites and conformers are taken to be faster than the step. One calculator jumped between all these structures, which is the likely cause of any warning on its trajectory's energy.", "known_errors": ["Against 15 barriers of small molecules on Ru, Rh, Ir and NiAl, derived from measurements (three are those of functionals that match molecular beams, one of them RPBE), the mean absolute error was 0.41 eV (46% of the mean size) in rev-vdW-DF2, 0.50 (55%) in r²SCAN+rVV10, 0.35 (39%) in optB88-vdW and 0.16 (18%) in RPBE. On average rev-vdW-DF2 put the 7 from the gas 0.56 eV (77%) too low, the 5 splittings on the surface 0.29 eV (31%) too low and the 3 recombinations 0.28 eV (22%) too high. In rev-vdW-DF2, 29 differences between them of over 0.2 eV (0.87 on average) were 58% off, and 86% had the right sign. So rev-vdW-DF2 missed our pass mark (0.2 eV and 25%, with differences under 50% off and 85% right in sign). RPBE met it. Trends between faces are barely tested. No measured case had a halogen, a precursor or a large ligand, or was on Mo or a silicide.", "A random 162 steps were searched again on PET-MAD alone, about three times as hard and from another seed. In rev-vdW-DF2 its top was over 0.1 eV lower (about 14% of a typical barrier) in 24, and that much higher in 11. Only 10 of the lower ones were converged saddles that lead to the products, and those were at most 0.5 eV lower.", "As a test of the program alone, VASP made r²SCAN+rVV10 single points on the same structures for 1099 steps of smaller fragments without spin. Its barriers differed from our DFT code's by a mean 0.004 eV (0.6% of their mean size), and by at most 0.03."], "outcome": "The top is a saddle that was converged on DFT's forces, with a negative curvature along its mode. DFT relaxations from its two sides gave the structures before and after it. Those could stop at 0.05 eV/Å, so either may be a shelf and no true minimum.", "top_above_the_reactants_eV": {"rev-vdW-DF2": 1.84, "r²SCAN+rVV10": 1.89, "optB88-vdW": 1.81, "RPBE": 1.95, "range": "0.14 eV, 7% of their mean size (0.08 eV without RPBE)"}, "reaction_energy_eV": {"rev-vdW-DF2": 0.9, "r²SCAN+rVV10": 0.99, "optB88-vdW": 0.82, "RPBE": 0.88, "range": "0.17 eV, 19% of their mean size (0.17 eV without RPBE)", "signs": "agree"}, "rates": {"about": "By transition-state theory, at kT/h over the highest in free energy of the top and the two sides, with no tunnelling, diffusion or count of equivalent paths. Where two fragments meet, a constant is per site, and is to be multiplied by both coverages. The adsorbate's atoms vibrate harmonically on a rigid slab, with imaginary modes and those under 50 cm⁻¹ raised to that, which understates the entropy of what is loosely bound.", "°C": [200, 300, 400], "forward": {"rev-vdW-DF2_zero_point_change_to_the_top_eV": -0.11, "rev-vdW-DF2_prefactor_over_the_top_at_300_°C_per_s": "6.7e+12", "log10_rate_constant_per_s": {"rev-vdW-DF2": [-5.7, -2.4, -0.1], "r²SCAN+rVV10": [-6.2, -2.8, -0.4], "optB88-vdW": [-5.4, -2.1, 0.1], "RPBE": [-6.8, -3.3, -0.8], "range": [1.4, 1.2, 0.9], "range_without_RPBE": [0.8, 0.7, 0.5]}}, "backward": {"rev-vdW-DF2_zero_point_change_to_the_top_eV": -0.05, "rev-vdW-DF2_prefactor_over_the_top_at_300_°C_per_s": "7.0e+12", "log10_rate_constant_per_s": {"rev-vdW-DF2": [3.3, 5.0, 6.2], "r²SCAN+rVV10": [3.7, 5.3, 6.5], "optB88-vdW": [2.7, 4.5, 5.8], "RPBE": [1.9, 3.9, 5.2], "range": [1.8, 1.4, 1.3], "range_without_RPBE": [1.0, 0.8, 0.7]}}}, "in_rev-vdW-DF2": {"apart": {"CH2C*": "C to 2 Al and 1 Ta; C to 1 Ta", "CH2*": "C to 2 Al", "C*": "C to 3 Al and 1 Ta"}, "along_the_path": {"before": {"eV_against_the_top_on_the_structures_mesh": -1.84, "parting_C1–C2_Å": 1.4, "bonded": "C to 2 Al and 1 Ta; C to 1 Ta"}, "top": {"eV_against_the_top_on_the_structures_mesh": 0.0, "parting_C1–C2_Å": 2.5, "bonded": "C to 2 Al and 1 Ta (×2)"}, "after": {"eV_against_the_top_on_the_structures_mesh": -1.11, "parting_C1–C2_Å": 3.54, "bonded": "C to 2 Al and 1 Ta; C to 2 Al"}}, "at_the_top": {"bonds_to_the_slab_Å": {"C1–Al(s)": [1.9, 1.9], "C1–Ta(s)": [2.06], "C2–Al(s)": [2.01, 2.09], "C2–Ta(s)": [2.48]}, "own_bonds_Å": {"C2–H3": 1.12, "C2–H4": 1.1}, "bader_charge_e": "not given, as its basins were doubtful", "work_function_eV": {"clean": 4.01, "with_it": 3.98}, "d_band_centre_of_the_bonded_atoms_when_clean_eV": 0.47, "largest_move_of_a_slab_atom_Å": 0.33, "wavenumbers_cm-1": "18i 290 357 409 457 477 555 682 720 1343 2811 2965", "structure_Å": "C1 0.00 0.00 0.57; C2 0.06 2.45 1.09; H3 -0.84 2.49 1.74; H4 0.78 1.96 1.77; Ta(s) 0.00 1.23 -1.08; Al(s) 1.58 -0.97 0.17; Al(s) -1.58 -0.98 0.18; Al(s) -1.38 3.47 -0.03; Al(s) 1.42 3.54 0.07"}}, "run_times": ["a search for a fragment's poses with the learned potential PET-MAD (88 atoms): 168 s on 16 vCPUs (AMD EPYC).", "a search for a step's saddles with the learned potential PET-MAD (88 atoms): 749 s on 16 vCPUs (AMD EPYC).", "rev-vdW-DF2 search for a saddle and its ends in our DFT code, with the learned potential PET-MAD choosing the steps (88 atoms): 439 s on 16 vCPUs (AMD EPYC).", "rev-vdW-DF2 relaxation of a slab in our DFT code (84 atoms): 35 s on 16 vCPUs (AMD EPYC).", "rev-vdW-DF2 single point on a slab in our DFT code, with a search for lower electronic states, 3 runs (84 to 88 atoms): 15 to 282 s each on 16 vCPUs (AMD EPYC, Intel Xeon).", "r²SCAN+rVV10 single point on a slab in our DFT code, with a search for lower electronic states, 2 runs (84 to 88 atoms): 89 to 107 s each on 16 vCPUs (AMD EPYC).", "optB88-vdW single point on a slab in our DFT code, with a search for lower electronic states, 2 runs (84 to 88 atoms): 43 to 51 s each on 16 vCPUs (AMD EPYC).", "RPBE single point on a slab in our DFT code, with a search for lower electronic states, 2 runs (84 to 88 atoms): 25 to 35 s each on 16 vCPUs (AMD EPYC).", "searches for saddles and their ends with a learned potential, and not DFT (88 atoms): 23 s on one shared H100.", "rev-vdW-DF2 force constants of an adsorbate by finite differences in our DFT code (88 atoms): 457 s on 16 vCPUs (Intel Xeon)."]}